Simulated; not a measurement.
{"formula": "TlCoF3", "space_group": "Pm-3m", "property": "altermagnetism and spin splitting", "method": {"name": "r²SCAN+U (U = 2.3 eV on Co)", "program": "dft", "known_error": "Its classing of a given order agreed with a second analysis for all 137 antiferromagnets in our tests, so it is as sure as the calculated order and structure."}, "notes": ["In the calculated order, spins are opposed in all of the Co–Co pairs at 4.14 Å and in none at 5.84 Å. The real crystal's pattern can be another.", "The values leave out spin–orbit coupling.", "The remaining notes are on the crystal's structure and ground state.", "In our tests on five chlorides and bromides, the gap in r²SCAN with a U was up to 1.5 eV too narrow. We have tested no fluoride, whose gap may be several eV too narrow.", "r²SCAN+U can choose the wrong magnetic order, or give one to a crystal that really has none."], "structure": {"cell": {"a": 4.136}, "sites": [["Tl", "1a", 0, 0, 0], ["Co", "1b", 0.5, 0.5, 0.5], ["F", "3c", 0, 0.5, 0.5]], "relaxed_in": "r²SCAN+U (U = 2.3 eV on Co)", "starting_structure": "a calculated one from the Materials Cloud three-dimensional crystals database, as copied in the data set Massive Atomic Diversity"}, "values": {"is_altermagnet": false, "largest_spin_moment_within_a_sphere_μB": 2.65}, "ground_state": {"method": "r²SCAN+U", "program": "dft", "energy_above_hull_meV_per_atom": 0, "magnetic_order": "antiferromagnetic"}, "notes_on_the_results": {"notes": ["It isn't an altermagnet, since a translation takes one spin's atoms to the other's, which makes the two spins' bands the same at every k-point. None of the orders that were searched is one."]}}